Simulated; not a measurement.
{"title": "On δ-ZnCl₂(100), one Zn atom takes 2 C₂H₅ in exchange for the surface's halide", "sort": "ligand exchange", "process": "A model of a step in thermal atomic layer etching. Materials and reagents are varied systematically, so this pair needn't be a known or workable etch.", "surface": "δ-ZnCl₂(100). The reacting atom is one of the top Zn atoms, chosen for its low coordination. It starts with 4 Cl as neighbours, of which no Cl is terminal.", "notation": "Each energy is that of its equation's right side less the left, so it's negative where energy is released. What isn't in square brackets is a gas.", "series": [{"series": "On chlorides, heavier halides and chlorinated surfaces, a metal atom takes 2 C₂H₅ in exchange for the surface's halide", "what_changes": "the surface", "here": "δ-ZnCl₂(100)"}, {"series": "On δ-ZnCl₂(100), one Zn atom takes 2 of an anionic ligand in exchange for the surface's halide", "what_changes": "the ligand", "here": "C₂H₅"}, {"series": "On δ-ZnCl₂(100), one Zn atom takes one C₂H₅ after another", "what_changes": "their number", "here": 2}, {"series": "On chlorides, heavier halides and chlorinated surfaces, a metal atom takes as many C₂H₅ as its valence", "what_changes": "the surface", "here": "δ-ZnCl₂(100)"}], "method": {"slab": "The slab was cut from the crystal, at r²SCAN+rVV10's lattice, as a stoichiometric and nonpolar one whose ending the learned potential PET-MAD chose. Both its sides were relaxed in r²SCAN+rVV10 before its lowest atoms were held. For this record DFT relaxed all but the 25 held atoms of the slab's 72 (Zn₂₄Cl₄₈), in a periodic cell of 14.26 by 14.26 Å at 64° (1.82 nm²) that is 30 Å high.", "dft": "Plane-wave PAW DFT in our DFT code, with a cutoff of 570 eV (around which the plane waves fade out), the Γ point alone, Gaussian smearing of 0.02 eV and a dipole correction. Each gas is one molecule in a box, at the same cutoff. Structures were converged on r²SCAN+rVV10's own forces, to 0.03 eV/Å unless a doubt says otherwise, by our optimiser, in which a learned potential only chooses the next point. Each energy is then a single point with a search for lower electronic states, magnetic ones included. The values in HSE06-D3(BJ), rev-vdW-DF2, RPBE and ωB97M-V are such single points on r²SCAN+rVV10's structures, and not those methods' own minima or saddles. RPBE has no dispersion term, so can put a state that dispersion binds, as it does a large adsorbed molecule, far too high.", "search": "Each changed surface was searched with the potential PET-MAD-S 1.6, learned from r²SCAN without spin, with D3(BJ) added, in 144 to 960 relaxations from random starts, short hot dynamics, ligands placed anew and hops of anions. Only forms in which every ligand is whole and bonded to the reacting atom, and no other metal atom has moved by over 1.6 Å, were counted. Those counts include a deeper search, from new starts and with more moves of anions, for the surface with 2 C₂H₅ on its Zn atom and 2 Cl fewer and the surface without its Zn atom and 2 Cl. The vacancy was also searched without the limit on moves. Molecules' shapes and spins were searched with the learned potential OrbMol-v2. DFT relaxed the lowest one or few of each, and its own lowest is given. A lower form may exist.", "crystal": "The bulk crystal is ZnCl₂ in the space group Pna2_1, relaxed in r²SCAN+rVV10, with a 4×3×4 mesh of k-points."}, "known_errors": ["This sort missed our check against the temperatures at which chlorosilanes and TiCl₄ begin to etch fluoride powders, which tests only an order. Over 17 cases, the energy of an atom's whole removal from one flat face in r²SCAN+rVV10 put 28 of 38 like pairs (74%) in the measured order, where the mark was 75% and chance gives 50%. Those cases rest on seven slabs, and no other ligand or sort of surface was tested.", "A search with twice the effort and another seed led DFT to a form of one of the changed surfaces over 0.1 eV lower in 11 of 46 repeated cases (by up to 1.33 eV). Those repeats were made without any deeper search. On halides, slabs with 1.5 to 2.1 times the atoms changed 12 cases' energies by 0.076 eV on average (2.1% of their mean size), and by at most 0.22. VASP, on the same structures and where it found the same total moments, changed 26 cases' energies by 0.035 eV on average (1.3% of their mean size), and by at most 0.18. A finer k-mesh changed 24 cases' energies by 0.007 eV on average (0.2% of their mean size), and by at most 0.08.", "With two or more ligands on the atom, one search alone can miss a far lower form. ", "Molecules and crystals passed our check of the changes between like cases, against measured or tabulated enthalpies, which include the vibrations that these energies lack. r²SCAN+rVV10's mean errors, with their shares of the enthalpies' mean size, were 0.17 eV (5%) for 19 sublimations of halides, 0.10 eV (9%) for 13 gaseous dimers and adducts, 0.31 eV (33%) for 9 gas reactions that each exchange two to four F for Cl (half of it from InF₃ alone) and 0.33 eV (35%) for 4 reactions that form gaseous acetylacetonates. In the first two groups its values mostly lie above the enthalpies. On r²SCAN+rVV10's structures the four shares were 4, 8, 50 and 52% in HSE06-D3(BJ); 11, 10, 39 and 46% in rev-vdW-DF2; 43, 42, 41 and 53% in RPBE; 4, 5, 35 and 24% in ωB97M-V.", "Energies are electronic ones, extrapolated to no smearing, with no zero-point, thermal or entropy terms and no spin–orbit coupling. They hold for this slab and coverage, and the slab's size wasn't varied for this case.", "These are differences between minima. No barrier was calculated, nor any decomposition of the ligands, and each gas is the one written molecule, though some would condense or form larger ones."], "values": [{"quantity": "energy to take up the last ligand from its acid", "definition": "[the surface with 1 C₂H₅ on its Zn atom and 1 Cl fewer] + C₂H₆ → [the surface with 2 C₂H₅ on its Zn atom and 2 Cl fewer] + HCl", "eV": {"r²SCAN+rVV10": 2.22, "HSE06-D3(BJ)": 2.2, "rev-vdW-DF2": 2.03, "RPBE": 2.19, "ωB97M-V": 2.2}, "agreement": "The 4 methods with dispersion agree on the sign, and span 0.19 eV, or 9% of r²SCAN+rVV10's value. RPBE, without dispersion, has the same sign as r²SCAN+rVV10."}, {"quantity": "energy for the atom to leave with its ligands", "definition": "[the surface with 2 C₂H₅ on its Zn atom and 2 Cl fewer] → [the surface without its Zn atom and 2 Cl] + Zn(C₂H₅)₂", "eV": {"r²SCAN+rVV10": 1.49, "HSE06-D3(BJ)": 1.52, "rev-vdW-DF2": 1.21, "RPBE": -0.12, "ωB97M-V": 1.42}, "agreement": "The 4 methods with dispersion agree on the sign, and span 0.31 eV, or 21% of r²SCAN+rVV10's value. RPBE, without dispersion, has the opposite sign to r²SCAN+rVV10."}, {"quantity": "energy for the atom to leave as its plain halide", "definition": "[the starting surface] → [the surface without its Zn atom and 2 Cl] + ZnCl₂", "eV": {"r²SCAN+rVV10": 2.59, "HSE06-D3(BJ)": 2.62, "rev-vdW-DF2": 2.22, "RPBE": 1.17, "ωB97M-V": 2.52}, "agreement": "The 4 methods with dispersion agree on the sign, and span 0.40 eV, or 15% of r²SCAN+rVV10's value. RPBE, without dispersion, has the same sign as r²SCAN+rVV10."}, {"quantity": "energy of the whole removal from this site", "definition": "[the starting surface] + 2 C₂H₆ → [the surface without its Zn atom and 2 Cl] + Zn(C₂H₅)₂ + 2 HCl", "eV": {"r²SCAN+rVV10": 5.93, "HSE06-D3(BJ)": 5.94, "rev-vdW-DF2": 5.33, "RPBE": 4.35, "ωB97M-V": 5.84}, "agreement": "The 4 methods with dispersion agree on the sign, and span 0.61 eV, or 10% of r²SCAN+rVV10's value. RPBE, without dispersion, has the same sign as r²SCAN+rVV10."}, {"quantity": "energy of the vacancy's healing", "definition": "[the surface without its Zn atom and 2 Cl] → [the surface without its Zn atom and 2 Cl, with its other metal atoms free to change sites]", "eV": {"r²SCAN+rVV10": -0.78, "HSE06-D3(BJ)": -0.8, "rev-vdW-DF2": -0.72, "RPBE": -0.49, "ωB97M-V": -0.75}, "agreement": "The 4 methods with dispersion agree on the sign, and span 0.08 eV, or 10% of r²SCAN+rVV10's value. RPBE, without dispersion, has the same sign as r²SCAN+rVV10."}, {"quantity": "energy of the whole removal from the bulk crystal", "definition": "[one Zn atom's share of the bulk crystal] + 2 C₂H₆ → Zn(C₂H₅)₂ + 2 HCl", "eV": {"r²SCAN+rVV10": 4.96, "HSE06-D3(BJ)": 4.94, "rev-vdW-DF2": 4.42, "RPBE": 3.62, "ωB97M-V": 4.88}, "agreement": "The 4 methods with dispersion agree on the sign, and span 0.54 eV, or 11% of r²SCAN+rVV10's value. RPBE, without dispersion, has the same sign as r²SCAN+rVV10."}], "notes": ["In the search for the surface with 2 C₂H₅ on its Zn atom and 2 Cl fewer, the learned potential met a form 0.58 eV below its own lowest, in which a ligand broke up or bonded to another atom than a metal's, and which DFT didn't calculate. That form was passed over, so the state may be metastable.", "With 2 C₂H₅, a ligand is mainly bonded to a neighbouring Zn atom.", "The energies of leaving and removal are to the vacancy at the atom's own site. Adding the energy of healing gives them once its neighbours have moved."], "states": {"about": "All of these are r²SCAN+rVV10's, unless a key names another method. An atom's number is its place in the cell, and a bonded neighbour is any atom within about 1.3 times the sum of the covalent radii. A slab's gap and edges are those of the whole thin slab at its k-points, surface states and underside included, so they aren't the material's own. Where a molecule has no bound empty level, its LUMO is a state of its box. The dipole is the whole cell's, and is positive where its positive end is on top. Numbers differ from state to state. Positions are those of the reacting atom, its ligands and their bonded neighbours, or of the atoms around a vacancy, with the vacuum along +z.", "each": [{"state": "the starting surface", "formula": "Zn₂₄Cl₄₈", "bonded_neighbours_Å": {"Zn21": "Cl45 2.27, Cl48 2.27, Cl63 2.29, Cl62 2.31"}, "bonds_that_tie_it_to_the_surface_Å": {"Zn21": [2.27, 2.27, 2.29, 2.31]}, "bader_charges_e": {"Zn21": 1.19}, "gap_eV": {"r²SCAN+rVV10": 3.82, "HSE06-D3(BJ)": 4.74}, "band_edges_from_the_vacuum_eV": {"r²SCAN+rVV10": {"highest_filled": -7.2, "lowest_empty": -3.38}, "HSE06-D3(BJ)": {"highest_filled": -7.83, "lowest_empty": -3.09}}, "dipole_e_Å": 0.49, "positions_Å": "Zn21 11.65 11.70 14.50; Cl45 13.78 12.43 14.23; Cl48 10.77 11.55 12.42; Cl62 10.35 13.33 15.52; Cl63 11.75 9.76 15.71"}, {"state": "the surface with 1 C₂H₅ on its Zn atom and 1 Cl fewer", "formula": "Zn₂₄C₂H₅Cl₄₇", "other_starts_relaxed_by_dft_lie_higher_by_eV": [0.06, 0.21, 0.31], "bonded_neighbours_Å": {"Zn21": "C72 2.02, Cl45 2.34, Cl48 2.34, Cl62 2.35"}, "bonds_that_tie_it_to_the_surface_Å": {"Zn21": [2.34, 2.34, 2.35]}, "ligands'_bonds_to_metal_atoms_Å": ["C₂H₅: C72–Zn11 2.29, C72–Zn21 2.02"], "rise_from_its_starting_place_Å": 0.16, "bader_charges_e": {"Zn21": 1.07, "C72": -0.39, "sum over the ligands": -0.35}, "gap_eV": {"r²SCAN+rVV10": 3.68, "HSE06-D3(BJ)": 4.5}, "dipole_e_Å": 0.7}, {"state": "the surface with 2 C₂H₅ on its Zn atom and 2 Cl fewer", "formula": "Zn₂₄C₄H₁₀Cl₄₆", "other_starts_relaxed_by_dft_lie_higher_by_eV": [0.07, 0.16], "bonded_neighbours_Å": {"Zn21": "C71 1.99, C78 2.44, Cl45 2.31, Cl48 2.39"}, "bonds_that_tie_it_to_the_surface_Å": {"Zn21": [2.31, 2.39]}, "ligands'_bonds_to_metal_atoms_Å": ["C₂H₅: C71–Zn21 1.99", "C₂H₅: C78–Zn11 1.99, C78–Zn21 2.44"], "rise_from_its_starting_place_Å": 0.24, "bader_charges_e": {"Zn21": 1.02, "C71": -0.33, "C78": -0.35, "sum over the ligands": -0.73}, "gap_eV": {"r²SCAN+rVV10": 3.4, "HSE06-D3(BJ)": 4.22}, "band_edges_from_the_vacuum_eV": {"r²SCAN+rVV10": {"highest_filled": -6.41, "lowest_empty": -3.01}, "HSE06-D3(BJ)": {"highest_filled": -6.94, "lowest_empty": -2.72}}, "dipole_e_Å": 0.87, "positions_Å": "Zn11 12.34 8.09 14.64; Zn21 11.56 12.05 14.74; Cl45 13.78 12.44 14.24; Cl48 10.81 11.66 12.50; C71 10.33 13.42 15.52; C72 10.61 14.00 16.90; H73 9.33 12.99 15.45; H74 10.53 14.17 14.72; H75 10.46 13.23 17.66; H76 9.96 14.84 17.15; H77 11.64 14.34 16.98; C78 11.76 9.75 15.55; C79 11.07 9.66 16.90; H80 12.71 10.31 15.59; H81 11.09 10.10 14.75; H82 10.14 9.08 16.82; H83 10.80 10.63 17.32; H84 11.70 9.15 17.63"}, {"state": "C₂H₆", "formula": "C₂H₆", "bonded_neighbours_Å": {"H1": "C2 1.09"}, "bader_charges_e": {"H1": -0.02, "C2": 0.06}}, {"state": "HCl", "formula": "HCl", "bonded_neighbours_Å": {"H1": "Cl2 1.28"}, "bader_charges_e": {"H1": 0.29, "Cl2": -0.29}}, {"state": "the surface without its Zn atom and 2 Cl", "formula": "Zn₂₃Cl₄₆", "other_starts_relaxed_by_dft_lie_higher_by_eV": [0.04, 0.05, 0.1, 0.15, 0.31], "bonded_neighbours_Å": {"Cl47": "Zn15 2.44, Zn20 2.44, Zn19 2.46", "Cl44": "Zn15 2.26, Zn16 2.30", "Zn15": "Cl40 2.25, Cl41 2.26, Cl44 2.26, Cl47 2.44", "Zn19": "Cl57 2.24, Cl51 2.25, Cl55 2.25, Cl47 2.46", "Zn16": "Cl39 2.25, Cl60 2.26, Cl44 2.30, Cl59 2.32", "Zn11": "Cl38 2.26, Cl45 2.29, Cl58 2.29, Cl35 2.30", "Cl60": "Zn16 2.26, Zn9 2.28", "Zn9": "Cl33 2.26, Cl60 2.28, Cl42 2.30, Cl56 2.31"}, "gap_eV": {"r²SCAN+rVV10": 3.77, "HSE06-D3(BJ)": 4.7}, "dipole_e_Å": 0.41, "positions_Å": "Zn9 18.07 11.44 13.93; Zn11 4.97 19.63 13.51; Zn15 12.40 14.30 13.36; Zn16 15.79 14.43 14.36; Zn19 8.75 14.84 13.84; Cl44 13.97 13.02 14.37; Cl47 10.38 13.01 13.81; Cl60 17.35 13.09 15.32"}, {"state": "Zn(C₂H₅)₂", "formula": "ZnC₄H₁₀", "bonded_neighbours_Å": {"Zn1": "C2 1.93, C9 1.93"}, "bader_charges_e": {"Zn1": 0.78, "C2": -0.31, "C9": -0.31}, "homo_lumo_gap_eV": {"r²SCAN+rVV10": 5.2, "HSE06-D3(BJ)": 5.58}, "positions_Å": "Zn1 8.42 9.21 7.42; C2 6.84 8.10 7.29; C3 7.07 6.62 7.60; H4 6.43 8.21 6.28; H5 6.08 8.51 7.96; H6 7.45 6.47 8.62; H7 7.80 6.17 6.93; H8 6.15 6.03 7.51; C9 10.00 10.31 7.57; C10 10.00 11.26 8.78; H11 10.11 10.88 6.64; H12 10.87 9.65 7.61; H13 9.93 10.71 9.72; H14 9.16 11.95 8.75; H15 10.92 11.86 8.82"}, {"state": "ZnCl₂", "formula": "ZnCl₂", "bonded_neighbours_Å": {"Zn1": "Cl3 2.05, Cl2 2.05"}, "bader_charges_e": {"Zn1": 1.09, "Cl3": -0.55}}, {"state": "the surface without its Zn atom and 2 Cl, with its other metal atoms free to change sites", "formula": "Zn₂₃Cl₄₆", "other_starts_relaxed_by_dft_lie_higher_by_eV": [0.44, 0.49], "bonded_neighbours_Å": {"Zn15": "Cl60 2.26, Cl59 2.27, Cl39 2.27, Cl40 2.28", "Cl60": "Zn20 2.25, Zn15 2.26", "Cl59": "Zn15 2.27, Zn19 2.27", "Zn20": "Cl60 2.25, Cl47 2.27, Cl49 2.27, Cl46 2.28", "Zn11": "Cl43 2.25, Cl45 2.27, Cl52 2.28, Cl56 2.31", "Cl45": "Zn10 2.27, Zn11 2.27", "Zn14": "Cl48 2.27, Cl38 2.28, Cl61 2.30, Cl58 2.31", "Zn10": "Cl51 2.25, Cl32 2.26, Cl45 2.27, Cl33 2.27"}, "gap_eV": {"r²SCAN+rVV10": 3.81, "HSE06-D3(BJ)": 4.74}, "dipole_e_Å": 0.57}]}, "run_times": ["r²SCAN+rVV10 relaxation in our DFT code, with the learned potential PET-MAD choosing the steps, 19 runs (69 to 84 atoms): 26 to 522 s each on 16 vCPUs (AMD EPYC, Intel Xeon).", "r²SCAN+rVV10 single point in our DFT code, with a search for lower electronic states, 19 runs (69 to 84 atoms): 45 to 227 s each on 16 vCPUs (AMD EPYC, AMD EPYC 9755, AMD EPYC 9R45, Intel Xeon, Intel Xeon 6975P-C).", "search for low forms with the learned potential PET-MAD and D3(BJ), 7 runs (69 to 84 atoms): 734 to 3,080 s each on 16 vCPUs (AMD EPYC, Intel Xeon).", "search for low forms with the learned potential PET-MAD and D3(BJ) (72 atoms): 1,075 s on 32 vCPUs (AMD EPYC).", "rev-vdW-DF2 single point in our DFT code, with a search for lower electronic states, 5 runs (69 to 84 atoms): 39 to 199 s each on 16 vCPUs (AMD EPYC, Intel Xeon).", "RPBE single point in our DFT code, with a search for lower electronic states, 5 runs (69 to 84 atoms): 20 to 161 s each on 16 vCPUs (AMD EPYC, Intel Xeon, Intel Xeon 6975P-C).", "HSE06-D3(BJ) single point in our DFT code, with a search for lower electronic states (72 atoms): 16 s on one H100.", "ωB97M-V single point in our DFT code, with a search for lower electronic states, 2 runs (69 to 72 atoms): 34 to 36 s each on one H200.", "HSE06-D3(BJ) single point in our DFT code, with a search for lower electronic states, 3 runs (69 to 84 atoms): 200 to 2,112 s each on 16 vCPUs (AMD EPYC, Intel Xeon).", "ωB97M-V single point in our DFT code, with a search for lower electronic states, 3 runs (69 to 84 atoms): 724 to 2,330 s each on 16 vCPUs (AMD EPYC, Intel Xeon).", "search for a molecule's low forms with the learned potential OrbMol-v2, 4 runs (2 to 15 atoms): 9 to 43 s each on 8 vCPUs (AMD EPYC, Intel Xeon).", "r²SCAN+rVV10 relaxation of a molecule in our DFT code, with the learned potential OrbMol-v2 choosing the steps, 4 runs (2 to 15 atoms): 13 to 21 s each on 16 vCPUs (AMD EPYC).", "r²SCAN+rVV10 single point of a molecule in our DFT code, with a search for lower electronic states, 4 runs (2 to 15 atoms): 37 to 51 s each on 8 vCPUs (AMD EPYC).", "rev-vdW-DF2 single point of a molecule in our DFT code, with a search for lower electronic states, 4 runs (2 to 15 atoms): 21 to 36 s each on 8 vCPUs (AMD EPYC).", "RPBE single point of a molecule in our DFT code, with a search for lower electronic states, 4 runs (2 to 15 atoms): 9 to 18 s each on 8 vCPUs (AMD EPYC).", "HSE06-D3(BJ) single point of a molecule in our DFT code, with a search for lower electronic states, 3 runs (2 to 8 atoms): 17 to 24 s each on 8 vCPUs (AMD EPYC).", "ωB97M-V single point of a molecule in our DFT code, with a search for lower electronic states, 3 runs (2 to 8 atoms): 60 to 72 s each on 8 vCPUs (AMD EPYC).", "HSE06-D3(BJ) single point of a molecule in our DFT code, with a search for lower electronic states (15 atoms): 13 s on one H200.", "ωB97M-V single point of a molecule in our DFT code, with a search for lower electronic states (15 atoms): 20 s on one H200.", "HSE06-D3(BJ) single point in our DFT code, with a search for lower electronic states (69 atoms): 14 s on one H200.", "r²SCAN+rVV10 single point of the bulk crystal in our DFT code, with a search for lower electronic states (12 atoms): 8 s on 16 vCPUs (AMD EPYC).", "rev-vdW-DF2 single point of the bulk crystal in our DFT code, with a search for lower electronic states (12 atoms): 7 s on 16 vCPUs (AMD EPYC).", "RPBE single point of the bulk crystal in our DFT code, with a search for lower electronic states (12 atoms): 6 s on 16 vCPUs (AMD EPYC).", "HSE06-D3(BJ) single point of the bulk crystal in our DFT code, with a search for lower electronic states (12 atoms): 15 s on one H200.", "ωB97M-V single point of the bulk crystal in our DFT code, with a search for lower electronic states (12 atoms): 20 s on one H200."]}